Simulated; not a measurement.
{"formula": "MnGaRhO6", "space_group": "P4_2nm", "property": "Bader charges", "method": {"name": "r²SCAN+U (U = 1.7 eV on Mn), with Bader's analysis of the density", "program": "our DFT code", "known_error": "In our tests on over 100 crystals, our DFT code's and VASP's mean charges of an element differed by 0.01 e in the median, and by about 0.3 e at most, in perchlorates, where our DFT code's match a calculation with all the electrons."}, "notes": ["A Bader charge is not an oxidation state: in a salt it's usually smaller, and in an alloy it also counts how the atoms share the space.", "Our own script averages the atoms' charges, and gives any maximum of the density on a bond between two like atoms of a non-metal or metalloid to those atoms.", "Electrons between the atoms, as in an electride, count as an atom's unless the density has a maximum there.", "The remaining notes are on the crystal's structure and ground state.", "r²SCAN+U can choose the wrong magnetic order, or give one to a crystal that really has none."], "caution": "The crystal's structure or ground state is in some doubt; see the notes after the results.", "values": {"mean_charges_e": {"Mn": 2.06, "Ga": 2.05, "Rh": 1.87, "O": -1.0}, "mean_basin_volumes_Å3": {"Mn": 6.7, "Ga": 6.7, "Rh": 10.2, "O": 10.9}}, "structure": {"cell": {"a": 4.468, "c": 8.934}, "sites": [["Mn", "2a", 0, 0, 0], ["Ga", "2a", 0, 0, 0.3317], ["Rh", "2a", 0, 0, 0.6653], ["O", "4c", 0.1902, 0.1902, 0.8372], ["O", "4c", 0.1938, 0.1938, 0.1624], ["O", "4c", 0.1987, 0.1987, 0.4981]], "relaxed_in": "r²SCAN+U (U = 1.7 eV on Mn)", "starting_structure": "a calculated one from the Alexandria database"}, "ground_state": {"method": "r²SCAN+U", "program": "our DFT code", "energy_above_hull_meV_per_atom": 53, "magnetic_order": "ferrimagnetic"}, "notes_on_the_results": {"notes": ["The remaining notes are on the crystal's structure and ground state.", "The crystal comes out as a metal with its U, which suits insulators: a U favours moments, and an order of charges or orbitals that would open a gap can be missed.", "The ground state leaves out spin–orbit coupling, which is strong on Rh, and can change or remove the moments, and with them the order and any gap."]}, "run_times": {"this_property": ["Our DFT code, r²SCAN+U single point with Bader charges (18 atoms, 486 k-points, spin-polarised): 50 s on 16 vCPUs (AMD EPYC)."]}}